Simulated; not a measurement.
{"formula": "Sc2Mn2Zn15", "space_group": "R-3m", "property": "altermagnetism and spin splitting", "method": {"name": "r²SCAN", "program": "dft", "known_error": "Its classing of a given order agreed with a second analysis for all 137 antiferromagnets in our tests, so it is as sure as the calculated order and structure."}, "notes": ["These values belong to the calculated collinear order, which may well not be the real one, and another order would have others.", "The remaining notes are on the crystal's structure and ground state.", "r²SCAN can give a metal moments that are too large, or that the real one lacks, and can choose the wrong order."], "structure": {"cell": {"a": 8.76, "c": 12.883}, "sites": [["Sc", "6c", 0, 0, 0.3384], ["Mn", "6c", 0, 0, 0.098], ["Zn", "9d", 0.5, 0, 0.5], ["Zn", "18f", 0.2962, 0, 0], ["Zn", "18h", 0.1627, 0.8373, 0.4827]], "relaxed_in": "r²SCAN", "starting_structure": "a calculated one from the Alexandria database"}, "values": {"is_altermagnet": false, "largest_spin_moment_within_a_sphere_μB": 3.76}, "ground_state": {"method": "r²SCAN", "program": "dft", "energy_above_hull_meV_per_atom": 25, "magnetic_order": "antiferromagnetic"}, "notes_on_the_results": {"notes": ["In the calculated order, spins are opposed in all of the Mn–Mn pairs at 2.53 Å. The real crystal's pattern can be another.", "It isn't an altermagnet, since a translation takes one spin's atoms to the other's, which makes the two spins' bands the same at every k-point. None of the orders that were searched is one."]}}